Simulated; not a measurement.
{"formula": "KLuGe2O6", "space_group": "C2/c", "property": "band gap", "method": {"name": "HSE06, without phonons or spin–orbit coupling, but for the values that name the coupling", "program": "dft", "known_error": "In our tests on crystals other than halides to which it gave 4 to 6 eV, HSE06 missed 14 measured band gaps by 0.4 eV on average, nearly always too narrow, and 28 edges of absorption by as much, either way."}, "notes": ["The change that spin–orbit coupling makes to the gap is from HSE06 made self-consistent with it."], "structure": {"cell": {"a": 10.465, "b": 9.728, "c": 5.668, "beta": 104.29}, "sites": [["K", "4e", 0, 0.1836, 0.25], ["Lu", "4e", 0, 0.6063, 0.25], ["Ge", "8f", 0.2163, 0.0876, 0.7858], ["O", "8f", 0.1121, 0.429, 0.1327], ["O", "8f", 0.1518, 0.0151, 0.021], ["O", "8f", 0.1481, 0.2478, 0.7179]], "relaxed_in": "r²SCAN", "starting_structure": "a calculated one from the Open Quantum Materials Database"}, "values": {"band_gap_eV": 5.37, "gap_type": "direct", "valence_top_at": "Γ", "conduction_bottom_at": "Γ", "least_direct_gap_eV": 5.37, "band_gap_with_spin_orbit_eV": 5.36, "least_direct_gap_with_spin_orbit_eV": 5.36}, "ground_state": {"method": "r²SCAN", "program": "dft", "energy_above_hull_meV_per_atom": 0, "band_gap_eV": 4.08, "magnetic_order": "none"}, "run_times": {"this_property": ["HSE06 single point with band energies, 2 runs (20 atoms): 13 s (18 k-points, bands at 4 k-points) and 36 s (24 k-points, bands at 3 k-points) on 16 vCPUs.", "r²SCAN+SOC single point with band energies (20 atoms, 24 k-points, with a search for the band edges over many further k-points): 16 s on 16 vCPUs (AMD EPYC).", "HSE06+SOC single point (20 atoms, 18 k-points): 3.2 min on 16 vCPUs (Intel Xeon).", "Together these used 69 vCPU-minutes."]}}